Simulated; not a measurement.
{"series": "on several surfaces: first SiHCl₃ binds at X–H and loses Cl as HCl; and in this step the radical H takes a hydrogen from the grafted group's central atom", "what_changes": "the surface", "about": "These values are gathered from the members' own records, and the series may have further members that aren't given here. A pair of members is compared in the methods that have both. The methods disagree on it if two put it in opposite orders, each by more than any stated margin, and it's otherwise too close to tell if one is within that margin. Signs are counted likewise. A percentage is null where the mean size is within the margin. Agreement between methods doesn't show that they're right.", "quantities": [{"quantity": "the largest rise on the whole way from the reactants to the products, any desorption included, in eV", "methods_and_checks": ["Plane-wave PAW DFT on slabs in VASP 6.6.1, with no zero-point terms. A learned potential proposed the structures, r²SCAN+rVV10 converged them, and any other method is a single point on those. This sort of step hasn't been checked against measurements. Where 17 of our saddles' energies from the gas were set against experiments, mostly for small molecules on silicon and metals, r²SCAN+rVV10 was off by 0.38 eV on average (70% of their mean size), and too low in 16. On the same structures the error was 0.30 eV (55%) in rev-vdW-DF2, 0.28 eV (51%) in RPBE. These checks, and any counts of repeated searches, are from calculations in our DFT code, another code. On our DFT code's structures for 81 cases, VASP's barriers and energies differed from that code's by a mean 0.016 eV in r²SCAN+rVV10 (1.4% of their mean size), by 0.009 eV or less in HSE06-D3(BJ) and RPBE (under 1%), and by 0.031 eV in rev-vdW-DF2 (3%). In the 38 quickest of 64 cases that were repeated whole, r²SCAN+rVV10's values differed by a median 0.013 eV (1%). But three of those searches ended with another path or site, and had values up to fourfold, or 1.5 eV, apart. RPBE has no dispersion term, so can put a state that dispersion binds, as it does a large adsorbed molecule, far too high. The methods' agreement is therefore also counted without it. A value “on a cluster” is a hybrid's on the slab, corrected to the named method on a cluster that is cut from it, and so isn't independent of that hybrid's."], "members": [{"member": "α-cristobalite SiO₂(101) with 4.9 single silanols per nm²", "note": "Its radical was aimed by rule, with no wider search.", "r²SCAN+rVV10": 0.07, "CCSD(T) on a cluster": 0.2, "HSE06-D3(BJ)": 0.1, "rev-vdW-DF2": 0.08, "RPBE": 0.1, "ωB97M-V on a cluster": 0.21}, {"member": "β-Si₃N₄(0001) with 6.0 NH₂ and 6.0 NH per nm²", "note": "No saddle was found. Its radical was aimed by rule, with no wider search.", "r²SCAN+rVV10": 0.05, "CCSD(T) on a cluster": 0.05, "HSE06-D3(BJ)": 0.07, "rev-vdW-DF2": 0.05, "RPBE": 0.11, "ωB97M-V on a cluster": 0.05}], "agreement": {"margin": 0.03, "all methods but CCSD(T) on a cluster and RPBE and ωB97M-V on a cluster": {"on_each_member's_sign": {"agree": 2, "disagree": 0}, "on_each_pair's_order": {"agree": 0, "disagree": 0, "too_close_to_tell": 1}}, "all methods": {"on_each_member's_sign": {"agree": 2, "disagree": 0}, "on_each_pair's_order": {"agree": 0, "disagree": 0, "too_close_to_tell": 1}}, "HSE06-D3(BJ) against r²SCAN+rVV10": {"on_each_member's_sign": {"agree": 2, "disagree": 0}, "on_each_pair's_order": {"agree": 0, "disagree": 0, "too_close_to_tell": 1}, "mean_difference": 0.025, "mean_absolute_difference_as_percent_of_the_mean_size": 41.7, "mean_absolute_difference_in_changes_between_members_as_percent_of_their_mean_size": null}, "rev-vdW-DF2 against r²SCAN+rVV10": {"on_each_member's_sign": {"agree": 2, "disagree": 0}, "on_each_pair's_order": {"agree": 0, "disagree": 0, "too_close_to_tell": 1}, "mean_difference": 0.005, "mean_absolute_difference_as_percent_of_the_mean_size": 8.3, "mean_absolute_difference_in_changes_between_members_as_percent_of_their_mean_size": null}, "CCSD(T) on a cluster against r²SCAN+rVV10": {"on_each_member's_sign": {"agree": 2, "disagree": 0}, "on_each_pair's_order": {"agree": 0, "disagree": 0, "too_close_to_tell": 1}, "mean_difference": 0.065, "mean_absolute_difference_as_percent_of_the_mean_size": 108.3, "mean_absolute_difference_in_changes_between_members_as_percent_of_their_mean_size": null}, "RPBE against r²SCAN+rVV10": {"on_each_member's_sign": {"agree": 2, "disagree": 0}, "on_each_pair's_order": {"agree": 0, "disagree": 0, "too_close_to_tell": 1}, "mean_difference": 0.045, "mean_absolute_difference_as_percent_of_the_mean_size": 75.0, "mean_absolute_difference_in_changes_between_members_as_percent_of_their_mean_size": null}, "ωB97M-V on a cluster against r²SCAN+rVV10": {"on_each_member's_sign": {"agree": 2, "disagree": 0}, "on_each_pair's_order": {"agree": 0, "disagree": 0, "too_close_to_tell": 1}, "mean_difference": 0.07, "mean_absolute_difference_as_percent_of_the_mean_size": 116.7, "mean_absolute_difference_in_changes_between_members_as_percent_of_their_mean_size": null}}}, {"quantity": "the adsorption energy, in eV", "methods_and_checks": ["Plane-wave PAW DFT on slabs in VASP 6.6.1, with no zero-point terms. A learned potential proposed the structures, r²SCAN+rVV10 converged them, and any other method is a single point on those. This sort of step hasn't been checked against measurements. Where 17 of our saddles' energies from the gas were set against experiments, mostly for small molecules on silicon and metals, r²SCAN+rVV10 was off by 0.38 eV on average (70% of their mean size), and too low in 16. On the same structures the error was 0.30 eV (55%) in rev-vdW-DF2, 0.28 eV (51%) in RPBE. These checks, and any counts of repeated searches, are from calculations in our DFT code, another code. On our DFT code's structures for 81 cases, VASP's barriers and energies differed from that code's by a mean 0.016 eV in r²SCAN+rVV10 (1.4% of their mean size), by 0.009 eV or less in HSE06-D3(BJ) and RPBE (under 1%), and by 0.031 eV in rev-vdW-DF2 (3%). In the 38 quickest of 64 cases that were repeated whole, r²SCAN+rVV10's values differed by a median 0.013 eV (1%). But three of those searches ended with another path or site, and had values up to fourfold, or 1.5 eV, apart. RPBE has no dispersion term, so can put a state that dispersion binds, as it does a large adsorbed molecule, far too high. The methods' agreement is therefore also counted without it. A value “on a cluster” is a hybrid's on the slab, corrected to the named method on a cluster that is cut from it, and so isn't independent of that hybrid's."], "members": [{"member": "α-cristobalite SiO₂(101) with 4.9 single silanols per nm²", "note": "Its radical was aimed by rule, with no wider search.", "r²SCAN+rVV10": -0.02, "CCSD(T) on a cluster": 0.0, "HSE06-D3(BJ)": -0.01, "rev-vdW-DF2": -0.03, "RPBE": 0.01, "ωB97M-V on a cluster": 0.02}, {"member": "β-Si₃N₄(0001) with 6.0 NH₂ and 6.0 NH per nm²", "note": "Its radical was aimed by rule, with no wider search.", "r²SCAN+rVV10": -0.11, "CCSD(T) on a cluster": 0.01, "HSE06-D3(BJ)": 0.0, "rev-vdW-DF2": -0.12, "RPBE": 0.11, "ωB97M-V on a cluster": 0.02}], "agreement": {"margin": 0.03, "all methods but CCSD(T) on a cluster and RPBE and ωB97M-V on a cluster": {"on_each_member's_sign": {"agree": 0, "disagree": 0, "too_close_to_tell": 2}, "on_each_pair's_order": {"agree": 0, "disagree": 0, "too_close_to_tell": 1}}, "all methods": {"on_each_member's_sign": {"agree": 0, "disagree": 1, "too_close_to_tell": 1}, "on_each_pair's_order": {"agree": 0, "disagree": 1}}, "HSE06-D3(BJ) against r²SCAN+rVV10": {"on_each_member's_sign": {"agree": 0, "disagree": 0, "too_close_to_tell": 2}, "on_each_pair's_order": {"agree": 0, "disagree": 0, "too_close_to_tell": 1}, "mean_difference": 0.06, "mean_absolute_difference_as_percent_of_the_mean_size": 92.3, "mean_absolute_difference_in_changes_between_members_as_percent_of_their_mean_size": 111.1}, "rev-vdW-DF2 against r²SCAN+rVV10": {"on_each_member's_sign": {"agree": 1, "disagree": 0, "too_close_to_tell": 1}, "on_each_pair's_order": {"agree": 1, "disagree": 0}, "mean_difference": -0.01, "mean_absolute_difference_as_percent_of_the_mean_size": 15.4, "mean_absolute_difference_in_changes_between_members_as_percent_of_their_mean_size": 0.0}, "CCSD(T) on a cluster against r²SCAN+rVV10": {"on_each_member's_sign": {"agree": 0, "disagree": 0, "too_close_to_tell": 2}, "on_each_pair's_order": {"agree": 0, "disagree": 0, "too_close_to_tell": 1}, "mean_difference": 0.07, "mean_absolute_difference_as_percent_of_the_mean_size": 107.7, "mean_absolute_difference_in_changes_between_members_as_percent_of_their_mean_size": 111.1}, "RPBE against r²SCAN+rVV10": {"on_each_member's_sign": {"agree": 0, "disagree": 1, "too_close_to_tell": 1}, "on_each_pair's_order": {"agree": 0, "disagree": 1}, "mean_difference": 0.125, "mean_absolute_difference_as_percent_of_the_mean_size": 192.3, "mean_absolute_difference_in_changes_between_members_as_percent_of_their_mean_size": 211.1}, "ωB97M-V on a cluster against r²SCAN+rVV10": {"on_each_member's_sign": {"agree": 0, "disagree": 0, "too_close_to_tell": 2}, "on_each_pair's_order": {"agree": 0, "disagree": 0, "too_close_to_tell": 1}, "mean_difference": 0.085, "mean_absolute_difference_as_percent_of_the_mean_size": 130.8, "mean_absolute_difference_in_changes_between_members_as_percent_of_their_mean_size": 100.0}}}, {"quantity": "the reaction energy, in eV", "methods_and_checks": ["Plane-wave PAW DFT on slabs in VASP 6.6.1, with no zero-point terms. A learned potential proposed the structures, r²SCAN+rVV10 converged them, and any other method is a single point on those. This sort of step hasn't been checked against measurements. Where 17 of our saddles' energies from the gas were set against experiments, mostly for small molecules on silicon and metals, r²SCAN+rVV10 was off by 0.38 eV on average (70% of their mean size), and too low in 16. On the same structures the error was 0.30 eV (55%) in rev-vdW-DF2, 0.28 eV (51%) in RPBE. These checks, and any counts of repeated searches, are from calculations in our DFT code, another code. On our DFT code's structures for 81 cases, VASP's barriers and energies differed from that code's by a mean 0.016 eV in r²SCAN+rVV10 (1.4% of their mean size), by 0.009 eV or less in HSE06-D3(BJ) and RPBE (under 1%), and by 0.031 eV in rev-vdW-DF2 (3%). In the 38 quickest of 64 cases that were repeated whole, r²SCAN+rVV10's values differed by a median 0.013 eV (1%). But three of those searches ended with another path or site, and had values up to fourfold, or 1.5 eV, apart. RPBE has no dispersion term, so can put a state that dispersion binds, as it does a large adsorbed molecule, far too high. The methods' agreement is therefore also counted without it. A value “on a cluster” is a hybrid's on the slab, corrected to the named method on a cluster that is cut from it, and so isn't independent of that hybrid's."], "members": [{"member": "α-cristobalite SiO₂(101) with 4.9 single silanols per nm²", "note": "Its radical was aimed by rule, with no wider search.", "r²SCAN+rVV10": -0.6, "CCSD(T) on a cluster": -0.44, "HSE06-D3(BJ)": -0.49, "rev-vdW-DF2": -0.75, "RPBE": -0.7, "ωB97M-V on a cluster": -0.41}, {"member": "β-Si₃N₄(0001) with 6.0 NH₂ and 6.0 NH per nm²", "note": "Its radical was aimed by rule, with no wider search.", "r²SCAN+rVV10": -0.7, "CCSD(T) on a cluster": -0.55, "HSE06-D3(BJ)": -0.59, "rev-vdW-DF2": -0.84, "RPBE": -0.8, "ωB97M-V on a cluster": -0.51}], "agreement": {"margin": 0.03, "all methods but CCSD(T) on a cluster and RPBE and ωB97M-V on a cluster": {"on_each_member's_sign": {"agree": 2, "disagree": 0}, "on_each_pair's_order": {"agree": 1, "disagree": 0}}, "all methods": {"on_each_member's_sign": {"agree": 2, "disagree": 0}, "on_each_pair's_order": {"agree": 1, "disagree": 0}}, "HSE06-D3(BJ) against r²SCAN+rVV10": {"on_each_member's_sign": {"agree": 2, "disagree": 0}, "on_each_pair's_order": {"agree": 1, "disagree": 0}, "mean_difference": 0.11, "mean_absolute_difference_as_percent_of_the_mean_size": 16.9, "mean_absolute_difference_in_changes_between_members_as_percent_of_their_mean_size": 0.0}, "rev-vdW-DF2 against r²SCAN+rVV10": {"on_each_member's_sign": {"agree": 2, "disagree": 0}, "on_each_pair's_order": {"agree": 1, "disagree": 0}, "mean_difference": -0.145, "mean_absolute_difference_as_percent_of_the_mean_size": 22.3, "mean_absolute_difference_in_changes_between_members_as_percent_of_their_mean_size": 10.0}, "CCSD(T) on a cluster against r²SCAN+rVV10": {"on_each_member's_sign": {"agree": 2, "disagree": 0}, "on_each_pair's_order": {"agree": 1, "disagree": 0}, "mean_difference": 0.155, "mean_absolute_difference_as_percent_of_the_mean_size": 23.8, "mean_absolute_difference_in_changes_between_members_as_percent_of_their_mean_size": 10.0}, "RPBE against r²SCAN+rVV10": {"on_each_member's_sign": {"agree": 2, "disagree": 0}, "on_each_pair's_order": {"agree": 1, "disagree": 0}, "mean_difference": -0.1, "mean_absolute_difference_as_percent_of_the_mean_size": 15.4, "mean_absolute_difference_in_changes_between_members_as_percent_of_their_mean_size": 0.0}, "ωB97M-V on a cluster against r²SCAN+rVV10": {"on_each_member's_sign": {"agree": 2, "disagree": 0}, "on_each_pair's_order": {"agree": 1, "disagree": 0}, "mean_difference": 0.19, "mean_absolute_difference_as_percent_of_the_mean_size": 29.2, "mean_absolute_difference_in_changes_between_members_as_percent_of_their_mean_size": 0.0}}}]}